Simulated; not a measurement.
{"formula": "KNa2GaO3", "space_group": "Pnma", "property": "effective masses", "method": {"name": "r²SCAN without spin–orbit coupling or phonons, as the bare bands' conductivity masses, averaged over each edge's carriers at 300 K", "program": "The DFT code and BoltzTraP2 26.3.1", "known_error": "We have no test on bands as narrow as its holes', whose masses depend strongly on the functional, and whose real carriers often hop as small polarons, while in our tests the electrons' masses of 12 semiconductors were 8% off HSE06's."}, "notes": ["A carrier's mass is the harmonic mean over directions.", "The distance to the next band is the least at one k-point, among the states within 0.1 eV of the edge.", "The remaining notes are on the crystal's structure and ground state.", "The gap in r²SCAN is typically 20 to 30% too narrow, by our tests."], "structure": {"cell": {"a": 6.486, "b": 6.131, "c": 10.15}, "sites": [["K", "4c", 0.1592, 0.25, 0.4653], ["Na", "8d", 0.0108, 0.0095, 0.769], ["Ga", "4c", 0.169, 0.25, 0.0103], ["O", "4a", 0, 0, 0], ["O", "4c", 0.2799, 0.25, 0.1753], ["O", "4c", 0.3289, 0.25, 0.8623]], "relaxed_in": "r²SCAN", "starting_structure": "a calculated one from the Materials Project"}, "values": {"electron_mass_mₑ": 0.4, "electron_masses_by_direction_mₑ": {"along b": 0.38, "along c": 0.4, "along a": 0.42}, "electron_density_of_states_mass_mₑ": 0.39, "effective_density_of_conduction_states_at_300_K_per_cm3": 6.1e+18, "conduction_bottom_at": "Γ", "distance_to_the_next_conduction_band_eV": 1.63, "hole_mass_mₑ": 5.9, "hole_masses_by_direction_mₑ": {"along a": 4.7, "along b": 4.9, "along c": 11}, "hole_density_of_states_mass_mₑ": 5.4, "effective_density_of_valence_states_at_300_K_per_cm3": 3.1e+20, "valence_top_at": "Γ", "distance_to_the_next_valence_band_eV": 0.0}, "ground_state": {"method": "r²SCAN", "program": "dft", "energy_above_hull_meV_per_atom": 0, "magnetic_order": "none"}, "run_times": {"this_property": ["r²SCAN single point with band energies, 6 runs (28 atoms, 24 k-points): from 12 s (bands at 30 k-points) to 34 s (bands at 320 k-points) on 16 vCPUs (AMD EPYC), summing to 2.2 min.", "BoltzTraP2, band interpolation and Boltzmann transport (28 atoms, 13 bands, 418 irreducible k-points): 10 s on 4 vCPUs (AMD EPYC).", "Together these used 36 vCPU-minutes."]}}